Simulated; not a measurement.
{"formula": "CuScHfS4", "space_group": "Imma", "property": "point defect", "of": {"defect": "Gd on Cu's site"}, "method": {"name": "HSE06 supercell at one k-point, with the atoms held where r²SCAN left them after a search in PBEsol, and corrected for its size, with the 4f electrons of Gd held in the core, as many as Gd³⁺ has", "program": "VASP 6.6.1, with our DFT code for the band gap and the permittivities, and pydefect 0.10.1 for the correction", "known_error": "This sort of defect wasn't checked systematically, but donors' levels deeper than 0.1 eV were 0.3 eV from measured ones on average, and anion vacancies' 0.5 eV; any level at which the 4f shell of Gd gains or loses an electron is missing, and so is any charge that needs one."}, "notes": ["Only the nearest neighbours are listed, so longer bonds may be left out.", "A shallow level's depth isn't the hybrid's own, since the model takes its mass and permittivity from the study in r²SCAN.", "The remaining notes are on the crystal's structure and ground state.", "r²SCAN puts Cu's and Ag's filled d levels too high, so such a compound's gap is typically 0.6 to 1.1 eV too narrow, and can close."], "caution": "Some of these results are doubtful; see the notes after them.", "values": {"host_band_gap_eV": 0.9, "stable_charges": [2, 1, 0], "further_charges_may_be_stable": true, "transition_levels": [{"charges": "+2/+1", "above_valence_band_eV": 0.87, "below_conduction_band_eV": 0.03, "kind": "shallow donor"}, {"charges": "+1/0", "above_valence_band_eV": 0.9, "below_conduction_band_eV": 0.0, "kind": "shallow donor"}]}, "structure": {"cell": {"a": 7.343, "b": 7.343, "c": 10.401}, "sites": [["Cu", "4e", 0, 0.25, 0.6202], ["Sc", "4a", 0, 0, 0], ["Hf", "4c", 0.25, 0.25, 0.25], ["S", "8h", 0, 0.0076, 0.2493], ["S", "8i", 0.2442, 0.25, 0.0066]], "relaxed_in": "r²SCAN", "starting_structure": "a calculated one from the Alexandria database"}, "ground_state": {"method": "r²SCAN", "program": "our DFT code", "energy_above_hull_meV_per_atom": 0, "magnetic_order": "none"}, "notes_on_the_results": {"notes": ["Charges from +2 to 0 were calculated, in a supercell of 56 atoms whose images lie 10.4 Å apart. There, at one mean-value k-point, away from Γ, VASP relaxed eleven defect structures with PBEsol, and then, with r²SCAN, the best at each charge that the defect held. A relaxation stops, often at its first step in the second functional, once it is predicted to gain under 4 meV more in the first or 8 meV in the second, and that gain is counted. One that runs out of steps may have up to 50 meV left. The size correction (after Kumagai and Oba) uses a static permittivity of 18 to 27 by axis, from our DFT code's perturbation theory with r²SCAN. That functional gives this crystal a direct gap of only 0.18 eV, so the permittivity is a rough one, from a coarse k-mesh that avoids the points of high symmetry.", "VASP then ran HSE06 on two of the defect's structures and on the perfect cell, with the atoms held. Those are the states that were stable in r²SCAN or might become so, and the hybrid hasn't tested any other charge. The valence-band top is the perfect cell's highest level, moved by r²SCAN's step from its k-point to the true top, and the gap of 0.9 eV is HSE06's by our DFT code. These values leave out spin–orbit coupling, which hardly changes the ground state's gap.", "As the Fermi level rises through the gap, the defect's charge goes from +2 to +1, then 0. (+2/+1) is shallow: no deeper state of its electron was found, and a hydrogen-like model with a calculated band mass of 0.22 free-electron masses binds it by roughly 0.027 eV. (+1/0) is shallow: no deeper state of its electron was found, and a hydrogen-like model with a calculated band mass of 0.22 free-electron masses binds it by under 0.01 eV. No negative state was found to be stable in the gap.", "Counting from the valence-band top, the study from r²SCAN's energies, in the same gap, has (+2/+1) shallow, about 0.027 eV from the conduction-band bottom by a hydrogen-like model; (+1/0) shallow, under 0.01 eV from the conduction-band bottom by a hydrogen-like model.", "At a charge of +2, it has 6 S at 2.59 to 2.79 Å and 1 Cu at 2.89 Å, where Cu had 4 S at 2.29 to 2.33 Å (of which 1 S is now 4.06 Å away), and lies 1.7 Å off the site.", "In HSE06 some of the charge is in a band at a charge of +1, so that state is left out.", "The 4f electrons of Gd are held in the core, so any band edge, level or trapping that they would bring is left out. No run was made at a negative charge, since the search stops where PBEsol shows no level of the defect's own for more electrons, so such a state isn't ruled out.", "These further numbers aren't settled. A state at a charge of +1 isn't counted, since some of the charge is in a band. If it is counted, then by HSE06's own states, at +2 and +1, (+2/+1) lies 0.31 eV inside the conduction band. The energy of so spread an electron depends on the cell. At its one k-point, the perfect crystal's lowest empty level lies 0.59 eV above the conduction-band bottom, and the electron gains up to 0.12 eV by exchange with itself."]}, "run_times": {"this_property": ["Our DFT code, r²SCAN single point (14 atoms, 3×3×3 k-mesh): 8 s on 4 vCPUs (Intel Xeon).", "Our DFT code, HSE06 single point, 2 runs (14 atoms, 4×4×4 k-mesh): 56 to 70 s each on 16 vCPUs (Intel Xeon).", "Our DFT code, HSE06 single point with band energies (14 atoms, 4×4×4 k-mesh, bands at 4 k-points): 2.4 min on 16 vCPUs (Intel Xeon).", "Our DFT code, r²SCAN single point with band energies (14 atoms, 4×4×4 k-mesh, bands at 4 k-points): 14 s on 4 vCPUs (Intel Xeon).", "Our DFT code, r²SCAN DFPT permittivity and Born charges with their ground state (14 atoms, 3×3×3 k-mesh): 2.5 min on 16 vCPUs (Intel Xeon).", "Our DFT code, r²SCAN DFPT Γ-point phonons with their ground state (14 atoms, 3×3×3 k-mesh): 11 min on 16 vCPUs (Intel Xeon).", "pydefect, finite-size charge corrections, 9 runs: 1 to 3 s each on 4 vCPUs (AMD EPYC), summing to 14 s.", "Its runs, timed or not, include those on the perfect crystal, and the semilocal search for the defect's structures."]}}